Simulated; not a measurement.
{"formula": "NiIr3Ge4", "space_group": "Pm", "property": "electric field gradients and quadrupole couplings", "method": {"name": "r²SCAN", "program": "our DFT code", "known_error": "These runs use's own PAW data, which differ from the ground state's."}, "notes": ["The gradients are for atoms at rest. Vzz is the tensor's principal value of largest size. A coupling is the size of eQVzz/h, for the isotope's tabulated quadrupole moment Q (Stone, IAEA, INDC(NDS)-0833, 2021). A site's number counts its element's sites in the structure's order.", "Spin–orbit coupling is left out, which can move the gradients at and beside Ir. In our tests it moved some heavy elements' by next to nothing, and Bi's in Bi₂Se₃ by over half."], "caution": "Some of these results are doubtful; see the notes after them.", "structure": {"cell": {"a": 5.487, "b": 3.543, "c": 6.219, "beta": 90.16}, "sites": [["Ni", "1a", 0, 0, 0], ["Ir", "1a", 0.5, 0, 0.0883], ["Ir", "1b", 0.4977, 0.5, 0.4932], ["Ir", "1b", 0.9956, 0.5, 0.5896], ["Ge", "1a", 0.1906, 0, 0.3701], ["Ge", "1a", 0.69, 0, 0.7197], ["Ge", "1b", 0.3074, 0.5, 0.8713], ["Ge", "1b", 0.8101, 0.5, 0.2075]], "relaxed_in": "r²SCAN", "starting_structure": "a calculated one from the Open Quantum Materials Database"}, "values": {"sites": {"Ni": {"Vzz_1e21_V_per_m2": 3.13, "asymmetry": 0.67, "isotope": "61Ni", "quadrupole_coupling_size_MHz": 12.3, "highest_NQR_line_MHz": 6.57}, "Ir1": {"Vzz_1e21_V_per_m2": 17.5, "asymmetry": 0.55, "Vzz_axis": "along b", "isotope": "191Ir", "quadrupole_coupling_size_MHz": 346, "highest_NQR_line_MHz": 182}, "Ir2": {"Vzz_1e21_V_per_m2": 22.3, "asymmetry": 0.32, "Vzz_axis": "along b", "isotope": "191Ir", "quadrupole_coupling_size_MHz": 440, "highest_NQR_line_MHz": 224}, "Ir3": {"Vzz_1e21_V_per_m2": 21.5, "asymmetry": 0.83, "Vzz_axis": "along b", "isotope": "191Ir", "quadrupole_coupling_size_MHz": 425, "highest_NQR_line_MHz": 235}, "Ge1": {"Vzz_1e21_V_per_m2": -9.13, "asymmetry": 0.79, "isotope": "73Ge", "quadrupole_coupling_size_MHz": 43.2, "highest_NQR_line_MHz": 6.83}, "Ge2": {"Vzz_1e21_V_per_m2": -5.15, "asymmetry": 0.44, "isotope": "73Ge", "quadrupole_coupling_size_MHz": 24.4, "highest_NQR_line_MHz": 4.0}, "Ge3": {"Vzz_1e21_V_per_m2": -10.5, "asymmetry": 0.54, "isotope": "73Ge", "quadrupole_coupling_size_MHz": 50.0, "highest_NQR_line_MHz": 8.13}, "Ge4": {"Vzz_1e21_V_per_m2": -5.95, "asymmetry": 0.13, "isotope": "73Ge", "quadrupole_coupling_size_MHz": 28.2, "highest_NQR_line_MHz": 4.69}}}, "ground_state": {"method": "r²SCAN", "program": "our DFT code", "energy_above_hull_meV_per_atom": 0, "magnetic_order": "none"}, "notes_on_the_results": {"notes": ["By Löwdin's projections in our DFT code, Ir1's d orbitals hold 8.11 electrons, and dxy + dx²−y² − (dxz + dyz)/2 − dz² is −0.08, with z along the axis of Vzz; Ir2's d orbitals hold 8.09 electrons, and dxy + dx²−y² − (dxz + dyz)/2 − dz² is −0.07, with z along the axis of Vzz; Ir3's d orbitals hold 8.09 electrons, and dxy + dx²−y² − (dxz + dyz)/2 − dz² is −0.09, with z along the axis of Vzz. These counts move charge from anions to cations, so they compare only between sites with like neighbours, and to about 0.03 electron. A positive imbalance makes Vzz more positive, but uneven p orbitals, which aren't counted, often outweigh it.", "The gradient at Ir1, Ir2 and Ir3 is less sure than the known error says.", "The gradient at Ni is less sure than the known error says. In our repeats of gradients over 0.3 × 10²¹ V/m² that passed our other checks, our DFT code's and VASP's sizes differed by over a quarter at 17 of 48 sites of Ni, against 4% of the sites of most other elements.", "At Ni, Ge1, Ge2, Ge3 and Ge4, a coarser mesh of k-points may change the gradient by up to a quarter, or by 0.04 × 10²¹ V/m² where it is small.", "Where the asymmetry is near 1, Vzz's sign and axis say little."]}, "run_times": {"this_property": ["Our DFT code, r²SCAN single point with electric field gradients (8 atoms, 3,300 k-points): 58 s on 16 vCPUs (Intel Xeon).", "Our DFT code, r²SCAN single point with electric field gradients on a coarser k-mesh as a check (8 atoms, 1,440 k-points): 94 s on 4 vCPUs (Intel Xeon).", "Our DFT code, r²SCAN single point (8 atoms, 672 k-points): 29 s on 16 vCPUs (AMD EPYC).", "Together these used 29 vCPU-minutes."]}}